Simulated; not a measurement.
{"subject": "Ge with Ga on 0.781% of the Ge sites (3.4×10²⁰ cm⁻³)", "series": ["Dopants on 0.781% of the Ge sites of Ge (3.4×10²⁰ cm⁻³)", "Ga in Ge"], "host": {"name": "Ge", "space_group": "Fd-3m", "conventional_vectors_ang": {"a": [5.676, 0.0, 0.0], "b": [0.0, 5.676, 0.0], "c": [0.0, 0.0, 5.676]}, "about": "Its lattice was relaxed beforehand in our DFT code, with r²SCAN. Its conduction edge is taken at L, whose valleys hold nearly all of its electrons, though at this lattice most of these methods put the valley at Γ a little lower.", "conduction_edge_at": "L", "valence_edge_at": "Γ"}, "cell": {"about": "One neutral dopant in a periodic cell with the undoped lattice, so the dopants form an ordered array, all of them substitutional, with no pairs, clusters or compensating defects. It doesn't show whether so much can be dissolved, or how much of it would be active in a real sample. In particular, one neutral dopant can't form a negative DX centre by taking another's electron.", "formula": "Ge127Ga", "nearest_dopants_apart_ang": 16.1, "vectors_ang": [[0.0, 11.353, 11.353], [11.353, 0.0, 11.353], [11.353, 11.353, 0.0]]}, "structure": {"method": "r²SCAN in VASP 6.6.1 (our patched build), on a k-mesh of 3×3×3, through Γ, with our own optimiser. PBEsol first relaxed 6 starts with no symmetry in a cell of 64 atoms: the dopant on its site, with its neighbours moved out or in, with a bond broken in either of two ways, and shaken. r²SCAN then relaxed the lowest few there, each with the symmetry that it nearly had, and the best once more with no symmetry and a bond stretched. The lowest, and up to three others that might be lower at this concentration, were then relaxed in this cell. A form with less symmetry is taken only if it's lower by about 0.03 eV. In r²SCAN, a dopant whose valence differs from the replaced atom's began with a moment, and unless one is given lost it, or was lower without it. A hybrid's own relaxation, which wasn't run, might trap a carrier that this leaves free.", "site": "Ge site, beside 4 Ge", "point_group": "-43m", "keeps_the_site's_symmetry": true, "dopant's_move_ang": 0.0, "bonds_ang": ["Ge 2.430", "Ge 2.430", "Ge 2.430", "Ge 2.430"], "the_replaced_atom's_bonds_ang": ["Ge 2.458", "Ge 2.458", "Ge 2.458", "Ge 2.458"], "atoms_near_the_dopant_ang": ["Ga 0.000 0.000 0.000", "Ge -1.403 1.403 1.403", "Ge 1.403 -1.403 1.403", "Ge -1.403 -1.403 -1.403", "Ge 1.403 1.403 -1.403", "Ge 2.834 2.834 -0.020", "Ge 0.020 2.834 -2.834", "Ge -0.020 2.834 2.834", "Ge -2.834 2.834 0.020", "Ge -2.834 -2.834 -0.020", "Ge 2.834 -0.020 2.834", "Ge 0.020 -2.834 2.834", "Ge -2.834 -0.020 -2.834", "Ge -2.834 0.020 2.834", "Ge -0.020 -2.834 -2.834", "Ge 2.834 0.020 -2.834", "Ge 2.834 -2.834 0.020"]}, "lattice_strain": {"method": "r²SCAN in VASP 6.6.1 (our patched build): the doped cell's stress, less the undoped cell's and corrected for the plane waves' cutoff and the forces left on its atoms, over the host's stiffness. This is the strain that would free the cell, to first order, averaged over the dopant's orientations. It includes the free carriers' own effect. The bands below are at the undoped lattice, and the gap's further change is the undoped host's under this strain, in r²SCAN.", "known_error": "Against measured lattices, for 17 dopants in Si, Ge, diamond, GaAs, GaSb and two oxides, the median error in the strain over the dopants' density was 0.25 Å³, or 9%, with every sign right, which passed our check. In those oxides, Nb's in SrTiO₃ was 1% too large, and Sn's in In₂O₃ 37% too small. It has no layered host.", "mean_linear_strain_percent": 0.001, "linear_strain_over_the_dopants'_density_ang3": 0.03, "gap's_further_change_eV": 0.0}, "bands": {"method": "Each method is a self-consistent run in VASP 6.6.1 (our patched build) on the structure above, with a Gaussian smearing of 0.08 eV and no spin–orbit coupling. Our own script unfolds its orbitals by projecting them on the host's Bloch states. A doped cell's band edge is where most of the weight of the host's edge state has gone, so the dopant's own states may lie in the gap beyond it. Where the dopant splits degenerate states, an edge or valley is the mean of those that fold onto one k-point of the cell. Changes are from the same cell with no dopant, and an edge's own shift is against the mean potential at the cores of the host's atoms beyond the dopant's neighbours. A share on an atom is that of the weight within all the atoms' spheres. Carriers count as free where over half of their orbital (or 35%, if that gives a whole number of them) lies on the host's few states nearest the edge, or nearly all on its nearest dozen, and the edge itself holds some. Two filled orbitals that share one such state evenly count as one. The plane waves reach 430 eV, with the PAW files Ga_d_GW and Ge_GW. The undoped host's Fermi surface for that many carriers comes from fine k-meshes of its primitive cell, in the same method, at 0 K, and gives the rigid bands' values. The unfolded band's shift and slope at 4 pairs of k-points then give the values with the dopant, and those with the same carriers in a uniform background in its place. Those points lie away from the array's Bragg planes, on HSE06's surface for the nearest of 0.5, 1, 2 or 3 carriers in the cell. An ordered array also slows an orbital just by mixing in the host's states that it folds nearby, as a random alloy wouldn't. So the slope is divided by that which the same mixture of up to 14 of the nearest would have in the rigid bands. The Fermi level and the edges keep the array's repulsion between those states, except among nearly level ones, whose mean is taken. The optical mass is ne²/ε₀ωp², with ωp unscreened, so a measured plasma edge lies lower by about √ε∞. It has no enhancement by phonons. None of these functionals has the carriers' dynamical screening, which narrows a real doped crystal's gap, and only the hybrid has part of their exchange. The absorption edge is the lowest vertical transition that the carriers don't block, whether or not it's allowed, with no excitons or band tails. The band that holds no carriers is taken to shift as its edge does. The array folds host states near the valence edge onto each other, and the dopant's self-consistent potential mixes them. The scattering potential is the root-mean-square matrix element between those that first become nearly level, about 0.28 eV from the edge and 0.48 Å⁻¹ apart, times the cell's volume. Where a second band is nearly level at the same wavevector, the mean includes the element with it too, which may be zero by symmetry. In the Born approximation the rate of scattering between them goes as its square. It isn't a mobility, and says nothing of scattering between other states. It's left out where the dopant mixes them strongly with further levels.", "known_error": "The masses missed our check against measured plasma energies: for 10 pairs of host and dopant, HSE06's median error was 32%, and the meta-GGAs' 19 to 34%. In HSE06, Mo in In₂O₃ got no mass, and counts as a miss. P in Ge was within 1%, Sn in In₂O₃ about 10% too light, C in GaAs 45% too heavy, and Nb in SrTiO₃ 65% too light. Two labs' masses for Al in ZnO themselves differ by a factor of 1.8. The rise of the absorption edge, or of the Fermi level over the valence edge, missed our check: for 10 donors in oxides and GaN, HSE06's was always above the measured one, by a median of 0.24 eV, or 82%, and the meta-GGAs' by 0.23 to 0.29 eV. It had the right order in 39 of the 41 pairs of one lab's samples that differ by over 0.05 eV. The gap's narrowing by carriers missed our check: for Si in β-Ga₂O₃ and Zn in GaAs, HSE06 gave only about 12% of that inferred from measurements, and the meta-GGAs about 5%. In our tests on F in ZnO and Al in Si, a cutoff of 620 eV with finer grids moved the meta-GGAs' change of gap, Fermi level and mass by at most 1%. For Al in 54 atoms of Si, a finer k-mesh moved HSE06's by 3%, 1% and under 1%. The array's shape matters. For 147 dopants in two shapes of cell, scaled to one concentration, r²SCAN's change of gap differed by a median of 0.012 eV (28% of it), and for one in ten by over 0.04 eV, or more than its own size. Between two shapes of cell, for 120 donors and acceptors in r²SCAN, the dopant's effect on the Fermi level differed by a median of 0.006 eV (2% of its depth), and for one in ten by over 0.04 eV (9%). Its effect on the mass differed by under 4% of the mass for nine in ten.", "r²SCAN, a meta-GGA": {"k_mesh": "5×5×5, through Γ", "spin": "It was run without spin.", "outcome": "Each dopant gives 1 free hole to the host's valence band, or 3.4×10²⁰ cm⁻³.", "undoped_gap_eV": 0.448, "gap_change_eV": -0.021, "conduction_edge": {"shift_eV": 0.028, "weight_kept_percent": 99, "on_the_dopant_percent": 0.4, "split_between": [{"shift_eV": 0.019, "weight_percent": 75}, {"shift_eV": 0.066, "weight_percent": 21}]}, "valence_edge": {"shift_eV": 0.049, "weight_kept_percent": 98, "on_the_dopant_percent": 1.4}, "next_valleys": [{"band": "conduction", "at": "Γ", "from_the_edge_when_undoped_eV": -0.061, "change_eV": 0.005}, {"band": "conduction", "at": "0.81 of the way from Γ to X", "from_the_edge_when_undoped_eV": 0.346, "change_eV": -0.003}], "free_holes": {"with_the_dopant": {"fermi_level_below_the_valence_edge_eV": 0.212, "fermi_level_below_the_conduction_edge_eV": 0.639, "optical_mass_in_electron_masses": 0.261, "unscreened_plasma_energy_eV": 1.34}, "undoped_in_a_uniform_background": {"gap_change_eV": 0.004, "fermi_level_below_the_valence_edge_eV": 0.214, "absorption_edge's_rise_eV": 0.396, "optical_mass_in_electron_masses": 0.26, "unscreened_plasma_energy_eV": 1.34}, "undoped_with_rigid_bands": {"fermi_level_below_the_valence_edge_eV": 0.214, "absorption_edge's_rise_eV": 0.398, "optical_mass_in_electron_masses": 0.26, "unscreened_plasma_energy_eV": 1.35, "states_at_the_fermi_level_per_eV_cm3": 2.6e+21}, "rigid_bands'_change_with_spin_orbit_coupling": {"fermi_level's_depth_eV": 0.088, "optical_mass_percent": 20}}, "band_at_the_fermi_surface": {"slope_over_the_undoped_band's": 0.99, "at_each_pair_of_k_points": [0.99, 0.99, 0.99, 1.0], "with_only_the_seven_nearest_put_down_to_the_array": 0.99, "with_the_array's_own_slowing": 0.98, "weight_kept_percent": 97, "on_the_dopant_percent": 1.6, "mostly_in_its_shell": "p", "on_the_replaced_atom_when_undoped_percent": 0.8}, "scattering_potential_for_holes_eV_ang3": 50.0, "notes": ["It's given no absorption edge with the dopant, since the conduction band wasn't followed at that transition's k-point.", "In this method the undoped conduction band has another state 0.06 eV further into the gap than the edge that is followed, and so a narrower gap than is given."]}, "TASK, a meta-GGA made for band gaps": {"k_mesh": "5×5×5, through Γ", "spin": "It was run without spin.", "outcome": "Each dopant gives 1 free hole to the host's valence band, or 3.4×10²⁰ cm⁻³.", "undoped_gap_eV": 0.786, "gap_change_eV": -0.025, "conduction_edge": {"shift_eV": 0.03, "weight_kept_percent": 98, "on_the_dopant_percent": 0.4, "split_between": [{"shift_eV": 0.021, "weight_percent": 74}, {"shift_eV": 0.068, "weight_percent": 22}]}, "valence_edge": {"shift_eV": 0.055, "weight_kept_percent": 98, "on_the_dopant_percent": 1.4}, "next_valleys": [{"band": "conduction", "at": "Γ", "from_the_edge_when_undoped_eV": -0.077, "change_eV": 0.005}, {"band": "conduction", "at": "0.81 of the way from Γ to X", "from_the_edge_when_undoped_eV": 0.439, "change_eV": -0.004}], "free_holes": {"with_the_dopant": {"fermi_level_below_the_valence_edge_eV": 0.233, "fermi_level_below_the_conduction_edge_eV": 0.994, "optical_mass_in_electron_masses": 0.245, "unscreened_plasma_energy_eV": 1.39}, "undoped_in_a_uniform_background": {"gap_change_eV": 0.004, "fermi_level_below_the_valence_edge_eV": 0.235, "absorption_edge's_rise_eV": 0.423, "optical_mass_in_electron_masses": 0.244, "unscreened_plasma_energy_eV": 1.39}, "undoped_with_rigid_bands": {"fermi_level_below_the_valence_edge_eV": 0.235, "absorption_edge's_rise_eV": 0.424, "optical_mass_in_electron_masses": 0.243, "unscreened_plasma_energy_eV": 1.39, "states_at_the_fermi_level_per_eV_cm3": 2.3e+21}}, "band_at_the_fermi_surface": {"slope_over_the_undoped_band's": 0.99, "at_each_pair_of_k_points": [0.99, 0.99, 0.99, 0.99], "with_only_the_seven_nearest_put_down_to_the_array": 0.99, "with_the_array's_own_slowing": 0.98, "weight_kept_percent": 97, "on_the_dopant_percent": 1.6, "mostly_in_its_shell": "p", "on_the_replaced_atom_when_undoped_percent": 0.8}, "scattering_potential_for_holes_eV_ang3": 50.0, "notes": ["It's given no absorption edge with the dopant, since the conduction band wasn't followed at that transition's k-point.", "In this method the undoped conduction band has another state 0.08 eV further into the gap than the edge that is followed, and so a narrower gap than is given."]}, "LAK, a meta-GGA made for gaps and bonding": {"k_mesh": "5×5×5, through Γ", "spin": "It was run without spin.", "outcome": "Each dopant gives 1 free hole to the host's valence band, or 3.4×10²⁰ cm⁻³.", "undoped_gap_eV": 0.754, "gap_change_eV": -0.027, "conduction_edge": {"shift_eV": 0.028, "weight_kept_percent": 98, "on_the_dopant_percent": 0.2, "split_between": [{"shift_eV": 0.021, "weight_percent": 89}, {"shift_eV": 0.087, "weight_percent": 10}]}, "valence_edge": {"shift_eV": 0.055, "weight_kept_percent": 98, "on_the_dopant_percent": 1.6}, "next_valleys": [{"band": "conduction", "at": "Γ", "from_the_edge_when_undoped_eV": 0.032, "change_eV": 0.001}, {"band": "conduction", "at": "0.81 of the way from Γ to X", "from_the_edge_when_undoped_eV": 0.301, "change_eV": -0.002}], "free_holes": {"with_the_dopant": {"fermi_level_below_the_valence_edge_eV": 0.206, "fermi_level_below_the_conduction_edge_eV": 0.933, "optical_mass_in_electron_masses": 0.274, "unscreened_plasma_energy_eV": 1.31}, "undoped_in_a_uniform_background": {"gap_change_eV": 0.002, "fermi_level_below_the_valence_edge_eV": 0.208, "absorption_edge's_rise_eV": 0.371, "optical_mass_in_electron_masses": 0.273, "unscreened_plasma_energy_eV": 1.31}, "undoped_with_rigid_bands": {"fermi_level_below_the_valence_edge_eV": 0.209, "absorption_edge's_rise_eV": 0.375, "optical_mass_in_electron_masses": 0.272, "unscreened_plasma_energy_eV": 1.32, "states_at_the_fermi_level_per_eV_cm3": 2.6e+21}}, "band_at_the_fermi_surface": {"slope_over_the_undoped_band's": 0.99, "at_each_pair_of_k_points": [0.99, 0.99, 0.99, 0.99], "with_only_the_seven_nearest_put_down_to_the_array": 0.99, "with_the_array's_own_slowing": 0.97, "weight_kept_percent": 96, "on_the_dopant_percent": 1.8, "mostly_in_its_shell": "p", "on_the_replaced_atom_when_undoped_percent": 0.8}, "scattering_potential_for_holes_eV_ang3": 51.0, "notes": ["It's given no absorption edge with the dopant, since the conduction band wasn't followed at that transition's k-point."]}, "no_result": {"HSE06": "It wasn't run in this cell."}, "agreement": "The methods agree on the number of free carriers. At the undoped lattice the gap narrows in r²SCAN, TASK and LAK. Against the rigid bands', the optical mass changes by no more than 8% in r²SCAN, TASK and LAK."}, "run_times": ["PBEsol relaxation of a doped cell in VASP, 6 runs (64 atoms): 155 to 310 s each on 8 vCPUs (AMD EPYC, Intel Xeon).", "r²SCAN relaxation of a doped cell in VASP, 3 runs (64 to 128 atoms): 217 to 2,182 s each on 32 vCPUs (AMD EPYC).", "r²SCAN bands of the doped cell in VASP (128 atoms): 2,524 s on 32 vCPUs (AMD EPYC).", "r²SCAN stress of the doped cell in VASP (128 atoms): 2,788 s on 32 vCPUs (AMD EPYC).", "r²SCAN stress of the undoped cell in VASP (128 atoms): 2,757 s on 32 vCPUs (Intel Xeon).", "r²SCAN bands of the undoped cell in VASP (128 atoms): 2,686 s on 32 vCPUs (AMD EPYC).", "r²SCAN bands of the undoped cell with carriers in a uniform background in VASP (128 atoms): 2,359 s on 32 vCPUs (Intel Xeon).", "TASK bands of the doped cell in VASP (128 atoms): 2,250 s on 32 vCPUs (AMD EPYC).", "TASK bands of the undoped cell in VASP (128 atoms): 2,016 s on 32 vCPUs (AMD EPYC).", "TASK bands of the undoped cell with carriers in a uniform background in VASP (128 atoms): 2,436 s on 32 vCPUs (AMD EPYC).", "LAK bands of the doped cell in VASP (128 atoms): 3,191 s on 32 vCPUs (AMD EPYC).", "LAK bands of the undoped cell in VASP (128 atoms): 2,063 s on 32 vCPUs (AMD EPYC).", "LAK bands of the undoped cell with carriers in a uniform background in VASP (128 atoms): 1,681 s on 32 vCPUs (Intel Xeon)."]}